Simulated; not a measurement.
{"formula": "YScSi2O7", "space_group": "C2", "property": "phonon spectrum", "method": {"name": "harmonic phonons by finite displacements in r²SCAN", "program": "The DFT code for the forces and phonopy 4.13 for the dynamical matrices, with our own scripts for the force constants, their interpolation and the sums", "known_error": "In our tests of r²SCAN on insulators without moments, the highest optical frequency at Γ, without any longitudinal shift, was typically 1.3% from the measured one (91 crystals) and the entropy at 298 K 1.2% (62), with nine in ten within about 6 and 4%, but one soft polar mode was 30% too low. Those tests had phonopy's usual interpolation, and not this one, which hasn't been tested against measurement. It's least sure for the softest sound waves, which it can make too stiff or too soft, and so for the displacements, above all in layers, chains or molecules."}, "notes": ["The force constants are from frozen waves at 6 distinct wavevectors, on a superlattice that is at least 9 Å across.", "The LO–TO splitting is from Born charges and ε∞ found by perturbation theory with r²SCAN.", "The optical frequencies at Γ are without the shift of the longitudinal modes.", "On a superlattice under 10 Å across the displacements may be off by 5% or more, since it has few of the long waves on which they rest.", "The sums over the modes are given whether or not the crystal survives to each temperature, and leave out anharmonicity and thermal expansion.", "An instability between the calculated wavevectors could be missed, as could a weak one to a uniform strain.", "The Debye temperature is that of a Debye spectrum with the same mean frequency, and can lie far from the usual one, which rests on the sound waves.", "Wavevectors q are in the reciprocal axes of the conventional cell. After ≡ comes the shortest equivalent one.", "The remaining notes are on the crystal's structure and ground state.", "The gap in r²SCAN is typically 20 to 30% too narrow, by our tests."], "structure": {"cell": {"a": 6.716, "b": 8.68, "c": 4.683, "beta": 101.65}, "sites": [["Y", "2a", 0, 0, 0], ["Sc", "2a", 0, 0.3885, 0], ["Si", "4c", 0.2197, 0.7048, 0.4138], ["O", "2b", 0, 0.7426, 0.5], ["O", "4c", 0.1169, 0.2, 0.2804], ["O", "4c", 0.2144, 0.546, 0.2268], ["O", "4c", 0.2437, 0.3515, 0.7873]], "relaxed_in": "r²SCAN", "starting_structure": "a calculated one from the Materials Project"}, "values": {"has_imaginary_modes": false, "highest_frequency_cm-1": 1128, "optical_frequencies_at_gamma_cm-1": [125, 164, 171, 196, 200, 210, 253, 293, 305, 307, 336, 376, 379, 380, 389, 429, 480, 485, 506, 507, 544, 572, 668, 847, 885, 915, 922, 927, 953, 1066], "highest_longitudinal_frequency_at_gamma_cm-1": 1128, "frequencies_at_zone_boundary_cm-1": {"q = (1/2, 1/2, 0)": [72, 117, 126, 162, 168, 182, 196, 211, 231, 248, 281, 292, 306, 347, 358, 372, 408, 413, 445, 456, 486, 492, 533, 578, 596, 662, 856, 900, 919, 935, 961, 973, 1102], "q = (1, 0, 1/2) ≡ (0, 1, 1/2)": [88, 103, 136, 143, 152, 173, 186, 213, 228, 234, 273, 309, 316, 337, 339, 352, 382, 405, 414, 479, 502, 505, 539, 554, 570, 682, 850, 891, 923, 938, 959, 975, 1071], "q = (1, 0, 0) ≡ (0, 1, 0)": [89, 133, 156, 163, 177, 179, 198, 226, 246, 254, 260, 325, 326, 357, 359, 378, 383, 423, 437, 472, 473, 484, 500, 527, 581, 694, 862, 876, 925, 925, 972, 1013, 1074], "q = (1/2, 1/2, 1/2)": [91, 110, 137, 156, 159, 191, 197, 218, 230, 271, 286, 293, 305, 311, 348, 366, 384, 408, 442, 475, 486, 531, 536, 558, 567, 655, 848, 888, 912, 937, 950, 1010, 1081], "q = (0, 0, 1/2)": [99, 128, 129, 154, 168, 189, 206, 243, 253, 255, 291, 302, 310, 338, 346, 351, 380, 421, 449, 477, 482, 492, 516, 536, 574, 671, 878, 891, 911, 913, 933, 1043, 1094]}, "dispersion_cm-1": {"(ζ, 0, 0)": {"ζ = 0": [0, 0, 0, 126, 164, 172, 196, 203, 222, 253, 297, 305, 326, 336, 376, 380, 383, 406, 429, 485, 494, 506, 523, 572, 648, 668, 855, 885, 921, 927, 953, 961, 1119], "ζ = 1/2*": [94, 109, 143, 150, 164, 189, 195, 208, 228, 237, 262, 287, 322, 348, 370, 380, 408, 417, 441, 467, 484, 492, 514, 578, 595, 676, 865, 882, 915, 945, 957, 972, 1105], "ζ = 1": [89, 133, 156, 163, 177, 179, 198, 226, 246, 254, 260, 325, 326, 357, 359, 378, 383, 423, 437, 472, 473, 484, 500, 527, 581, 694, 862, 876, 925, 925, 972, 1013, 1074]}, "(0, ζ, 0)": {"ζ = 0": [0, 0, 0, 125, 170, 171, 199, 200, 210, 255, 293, 306, 307, 375, 379, 380, 389, 413, 443, 480, 487, 507, 523, 544, 590, 669, 847, 915, 922, 927, 953, 1026, 1066], "ζ = 1/2*": [64, 88, 120, 145, 174, 182, 202, 212, 221, 272, 277, 289, 310, 366, 368, 382, 404, 406, 439, 476, 480, 499, 517, 534, 583, 683, 853, 899, 923, 927, 960, 1020, 1070], "ζ = 1": [89, 133, 156, 163, 177, 179, 198, 226, 246, 254, 260, 325, 326, 357, 359, 378, 383, 423, 437, 472, 473, 484, 500, 527, 581, 694, 862, 876, 925, 925, 972, 1013, 1074]}, "(0, 0, ζ)": {"ζ = 0": [0, 0, 0, 133, 164, 171, 196, 200, 211, 253, 305, 305, 336, 373, 376, 379, 389, 412, 429, 481, 485, 506, 508, 544, 572, 668, 855, 885, 922, 927, 953, 1039, 1094], "ζ = 1/4*": [73, 89, 119, 147, 148, 177, 195, 212, 231, 262, 287, 307, 339, 358, 360, 367, 391, 406, 434, 481, 488, 506, 514, 528, 576, 670, 865, 888, 917, 921, 943, 1041, 1094], "ζ = 1/2": [99, 128, 129, 154, 168, 189, 206, 243, 253, 255, 291, 302, 310, 338, 346, 351, 380, 421, 449, 477, 482, 492, 516, 536, 574, 671, 878, 891, 911, 913, 933, 1043, 1094]}}, "density_of_states": {"bin_width_cm-1": 100, "percent_of_modes": [4, 17, 15, 16, 13, 11, 3, 0, 6, 11, 4, 0]}, "mean_frequency_cm-1": 465, "mean_frequency_by_element_cm-1": {"Y": 188, "Sc": 289, "Si": 588, "O": 495}, "debye_temperature_of_the_mean_frequency_K": 893, "widest_gap_cm-1": 150, "branch_groups": [{"branches": 26, "range_cm-1": [0, 694], "kinetic_energy_percent": {"O": 62, "Si": 15, "Sc": 11, "Y": 12}}, {"branches": 7, "range_cm-1": [844, 1128], "kinetic_energy_percent": {"O": 70, "Si": 30}}], "zero_point_energy_meV_per_atom": 86.5, "vibrational_free_energy_meV_per_atom": {"50 K": 86, "100 K": 85, "200 K": 79, "298 K": 66, "600 K": -5, "1000 K": -152}, "vibrational_entropy_J_per_K_mol_atoms": {"50 K": 0.7, "100 K": 3.2, "200 K": 9.6, "298 K": 15.4, "600 K": 29.2, "1000 K": 40.9}, "isochoric_heat_capacity_J_per_K_mol_atoms": {"50 K": 1.8, "100 K": 6.0, "200 K": 12.7, "298 K": 16.7, "600 K": 21.9, "1000 K": 23.7}, "isochoric_specific_heat_at_298_K_J_per_g_K": 0.609, "mean_on_site_force_constant_N_per_m": {"Y": 250, "Sc": 260, "Si": 720, "O": 308}, "rms_displacement_along_one_axis_at_298_K_Å": {"Y": 0.07, "Sc": 0.064, "Si": 0.061, "O": 0.084}, "rms_displacement_along_one_axis_at_0_K_Å": {"Y": 0.036, "Sc": 0.04, "Si": 0.04, "O": 0.056}, "rms_displacement_by_axis_at_298_K_Å": {"Y": {"a": 0.064, "b": 0.064, "c": 0.083}, "Sc": {"a": 0.061, "b": 0.064, "c": 0.068}, "Si": {"a": 0.059, "b": 0.065, "c": 0.06}, "O": {"a": 0.079, "b": 0.086, "c": 0.086}}}, "ground_state": {"method": "r²SCAN", "program": "dft", "energy_above_hull_meV_per_atom": 0, "magnetic_order": "none"}, "notes_on_the_results": {"notes": ["For the interpolation, each force constant, apart from the dipoles' part, which is summed by Ewald's method, is shared among its pair's periodic images, with weights that fall as the seventh power of their distance, and the shares are then adjusted to meet Born and Huang's conditions of rotational invariance and zero stress. That leaves the modes at the superlattice's own wavevectors as they were calculated.", "The zone's boundary is listed only where a wave doubles the cell. The softest mode there has 52% of its kinetic energy on Y, 27% on O and 11% on Si. Y moves furthest.", "The dispersion's lines are in the reciprocal axes of the conventional cell, and run from Γ up to the wave that doubles the primitive cell. A point with * is interpolated, which is least sure for the lowest branches, and can make a real mode imaginary, or an imaginary one real. At ζ = 0 the longitudinal modes have their shift for that direction. On a superlattice under 10 Å across, a low mode with * can be off by half or more, as one was in our test of HfVGe."]}, "run_times": {"this_property": ["r²SCAN single point, 155 runs: from 12 s (11 atoms, 96 k-points) to 37 s (22 atoms, 48 k-points) on 4 vCPUs (AMD EPYC), summing to 61 min.", "r²SCAN DFPT permittivity and Born charges with their ground state (11 atoms, 75 k-points, further k-points of its own for the field's response): 8 s on 16 vCPUs (AMD EPYC).", "phonopy, phonon spectrum and thermal properties from given force constants (11 atoms): 4 s on 4 vCPUs (AMD EPYC).", "phonopy, phonon spectrum and thermal properties from given force constants (11 atoms): 23 s on 1 vCPU (Intel Xeon).", "phonopy, phonon density of states from given force constants (11 atoms): 9 s on 1 vCPU (Intel Xeon).", "phonopy, phonon dispersion from given force constants (11 atoms): 1 s on 1 vCPU (Intel Xeon).", "Together these used 4.1 vCPU-hours."]}}